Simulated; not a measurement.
{"formula": "Sr2Au6Sn", "space_group": "Fm-3m", "property": "relaxed structure and formation energy", "method": {"name": "r²SCAN", "program": "our DFT code", "known_error": "On alloys and other crystals with few anions or none in our tests, it missed measured formation enthalpies by 0.05 eV per atom and volumes by 1.5% on average. Its competing phases and elements may have used any of our builds. Put on one zero, their energies agreed within 0.13 meV per atom in nine of ten, but about one magnetic run in fifty ended in another state."}, "notes": ["A learned potential took the relaxation's first steps, and DFT finished it. No distortion of lower symmetry was looked for, except any that an order of spins or orbitals brings, so the crystal may be unstable against one.", "The values with spin–orbit coupling rest on a further run, with no atom moved. All the others leave it out. In our tests on six compounds, our DFT code and VASP differed by 0.01 eV per atom on average in the coupling's effect on the formation energy.", "The hull is built from a list of measured and predicted phases of these elements, in the same method. Most of those were relaxed by a learned potential and then loosely by DFT, which in a few left the potential's cell as it was.", "In our tests the cohesive energies of 22 transition metals missed by 0.4 eV per atom on average, and a compound carries its elements' errors in proportion.", "The states at the Fermi level are averaged over about 0.1 eV.", "The formation energy is relative to fcc Sr (ferromagnetic in r²SCAN, unlike the real metal; the moments lower that metal by about 8 meV per Sr atom), fcc Au and grey Sn.", "Our list of phases has no other structure of this formula, so none was compared.", "r²SCAN puts grey tin, the reference for Sn, about 0.1 eV per atom too far below white tin, the metal (against the real difference in Mehl et al., arXiv:2010.07168). So a metal's formation energy can be about 0.1 eV too high for each Sn atom, as our fit to measured intermetallics also finds, with a wide scatter. That changes its energy above the hull only where elemental Sn is a competing phase."], "values": {"formation_energy_eV_per_atom": -0.562, "energy_above_hull_meV_per_atom": 38, "cohesive_energy_eV_per_atom": 3.6, "band_gap_eV": 0.0, "states_at_fermi_level_per_eV_per_atom": 0.36, "unenhanced_sommerfeld_coefficient_mJ_per_K2_per_mol_of_atoms": 0.85, "density_g_per_cm3": 11.43, "volume_Å3_per_atom": 23.82, "magnetic_order": "none", "formation_energy_with_spin_orbit_eV_per_atom": -0.548, "band_gap_with_spin_orbit_eV": 0.0, "states_at_fermi_level_with_spin_orbit_per_eV_per_atom": 0.4, "dimensions_of_bonding": 3, "is_polar": false, "nearest_neighbours_Å": {"Au–Sn": 2.71, "Sr–Au": 3.38}, "neighbours": {"Sr": "12 Au at 3.38 Å [distorted cuboctahedron]", "Au": "1 Sn at 2.71 Å, 4 Au at 2.88 Å and 4 Sr at 3.38 Å", "Sn": "6 Au at 2.71 Å [octahedron]"}, "lowest_mixture_of_other_formulas": [{"formula": "Sr3Au8Sn3", "space_group": "Pnnm", "share_of_atoms": 0.518, "formation_energy_eV_per_atom": -0.597, "structure_is_from": "the Materials Project"}, {"formula": "SrAu5", "space_group": "P6/mmm", "share_of_atoms": 0.296, "formation_energy_eV_per_atom": -0.482, "structure_is_from": "the Materials Project"}, {"formula": "SrAu2", "space_group": "Imma", "share_of_atoms": 0.185, "formation_energy_eV_per_atom": -0.793, "structure_is_from": "the Materials Project"}], "energy_above_that_mixture_meV_per_atom": 38}, "structure": {"cell": {"a": 9.5}, "sites": [["Sr", "8c", 0.25, 0.25, 0.25], ["Au", "24e", 0.2856, 0, 0], ["Sn", "4a", 0, 0, 0]], "relaxed_in": "r²SCAN", "before_relaxation": {"source": "a calculated one from the Alexandria database", "space_group": "Fm-3m", "cell": {"a": 9.598}, "sites": [["Sr", "8c", 0.25, 0.25, 0.25], ["Au", "24e", 0.2853, 0, 0], ["Sn", "4a", 0, 0, 0]]}}, "notes_on_the_results": {"notes": ["The relaxed crystal is itself among the listed phases, one from Alexandria.", "No lower state came from starting with parallel spins."]}, "run_times": {"relaxation_and_ground_state": ["The learned potential PET-MAD, first guess at the structure, which DFT may not use (9 atoms): 12 s on 4 vCPUs (AMD EPYC).", "Our DFT code, r²SCAN single point, 4 runs (9 atoms): from 3 s (6×6×6 k-mesh, light settings) to 10 s (432 k-points) on 4 vCPUs, summing to 29 s.", "Our DFT code, r²SCAN single point (9 atoms, 6×6×6 k-mesh, spin-polarised, light settings): 4 s on 16 vCPUs (AMD EPYC).", "Our DFT code, r²SCAN relaxation (9 atoms, 6×6×6 k-mesh, 5 steps): 7 s on 4 vCPUs (AMD EPYC).", "Our DFT code, r²SCAN single point with band energies (9 atoms, 6×6×6 k-mesh, bands at 45 k-points): 4 s on 16 vCPUs (AMD EPYC).", "Our DFT code, r²SCAN single point with density of states (9 atoms, 5×5×5 k-mesh, 10×10×10 k-mesh for the density of states): 13 s on 4 vCPUs (Intel Xeon 6975P-C).", "Our DFT code, r²SCAN+SOC single point with density of states (9 atoms, 5×5×5 k-mesh, 10×10×10 k-mesh for the density of states): 67 s on 4 vCPUs (AMD EPYC 7R13).", "Together these used 11 vCPU-minutes."]}}